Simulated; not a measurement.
{"material": "amorphous SiO₂/largely crystalline HfO₂ with an oxide layer of 75% Ge and 25% Ti", "family": "dipole layers between amorphous silica and largely crystalline hafnia", "design": {"dopant": "Ge", "codopant": "Ti", "share": 25}, "added_cations_1e14_per_cm2": {"Ge": 5.44, "Ti": 1.81}, "method": "Learned potentials made this structure. NEP89 quenched the two films, and PET-MAD relaxed them, and then, with every mass set to 25 u, melted the middle of the stack at 5000 K, held it at 3200 K for 4.5 ps, cooled it to 1400 K in 9 ps and then to 100 K, and relaxed it. r²SCAN at 500 eV (PAW, Γ point, dipole correction) then relaxed it for up to 12 steps, towards 0.12 eV/Å. Atoms tagged 0 stayed where the potentials put them, and those tagged 2 moved as one body. The undoped stacks' and crystalline oxides' values were calculated beforehand in the DFT code, with the same PAW files. A threshold shift is the vacuum step of a blank, which is the same stack with a layer of HfO₂, less this stack's.", "check_against_measurements": "This method missed its check: for six elements, differences between mean shifts were 0.32 V off, where 0.25 was allowed and predicting no change gives 0.44. That supports a large change's direction, and not its size. The other quantities are unchecked. No measured shift was compared for Ge. Measured with Ti alone, in other stacks: about +0.25 V for 1 nm of its oxide (Maeng et al., Applied Physics Letters 96, 082905, 2010).", "limits": "There is no silicon channel, gate metal or fixed charge, and the layer was put at the interface by hand. The potentials have no explicit long-range electrostatics. PET-MAD's energies favour large dipoles more than r²SCAN's do, so it probably exaggerates differences between layers. The slab's free faces can set its gap. The melt's height is fixed by an assumed volume for each oxide, which the added thickness mostly repeats.", "note": "This is one small glass. Its step scatters from glass to glass by 0.6 to 1.2 V, depending on the layer, so only the mean of many is a prediction. A state's shares are as the DFT code divides it among the atoms, and another division would give other shares.", "zero_of_the_shifts": "The blank only adds HfO₂ to HfO₂, which should shift nothing, yet its vacuum step lies 0.26 ± 0.05 V from that of the stack with no layer, for an unknown cause. So the zero of these shifts is unsure by about that much, and those from the blank were mostly more negative than the measured ones. This layer's mean shift is negative from the blank and positive from the stack with no layer, so the calculation doesn't show which way it moves a threshold.", "threshold_shift_of_all_cells_V": {"mean": -0.03, "standard_error": 0.064, "cells": 124, "mean_from_the_stack_with_no_layer": 0.237}, "r2SCAN": {"vacuum_step_hafnia_less_silica_eV": -0.942, "slab_gap_eV": 3.413, "highest_filled_state_shares": {"Si": 0.0, "O": 0.94, "Hf": 0.05, "Ti": 0.0, "Ge": 0.0}, "lowest_empty_state_shares": {"Si": 0.0, "O": 0.23, "Hf": 0.04, "Ti": 0.71, "Ge": 0.02}, "threshold_shift_V": -0.924, "largest_force_left_eV_per_angstrom": 0.094, "dopants": {"Ge": {"effective_coordination_number": 4.4, "oxygen_bond_angstrom": 1.795, "share_of_its_oxygens_on_Si": 0.29, "share_of_its_oxygens_on_Hf": 0.58}, "Ti": {"effective_coordination_number": 3.72, "oxygen_bond_angstrom": 1.824, "share_of_its_oxygens_on_Si": 0.29, "share_of_its_oxygens_on_Hf": 0.43}}, "Si_O_Si_bridges": 43, "oxygens_on_one_Si": 10, "O_O_bonds": 0}, "structure_from_the_learned_potentials": {"cell_angstrom": [10.5, 10.5, 29.0], "elements": "Si O O O O Si O Si O O O O O O O O Si O O O O Si Si O Si Si Si Si O O O O O O O O O Si O O O Si Si O O O Si O Si Si Si Si O O Si O O O O O O O Si Si O O Si Si O Si O O O O O O O Hf O O O O O O Hf Hf Hf Hf Hf Hf Hf O O Hf Hf Hf Hf Hf Hf Hf Hf Hf Hf O O O O O Hf O O O Hf O O Hf O O O O O O O O O O O O O Hf O O Hf O O O O O Hf O O O O O O Ti O O Ge O O O O O O O O O O Ge Ge O O Ti Ge Ge Ge O", "tags": "000001100110010111111111100010001000000110111110011101001001010011111110221112121112121112222121111112212212211121221112221222122211222211122112111111111111111111111111", "positions_angstrom": [[9.438, 1.567, 7.319], [3.667, 6.087, 7.478], [10.252, 8.343, 5.698], [7.912, 2.169, 7.472], [0.241, 3.894, 8.6], [2.462, 8.235, 13.288], [5.508, 4.477, 13.267], [0.986, 3.529, 7.226], [6.335, 0.138, 7.233], [7.042, 5.589, 11.307], [5.116, 10.463, 10.797], [3.45, 8.221, 9.001], [4.907, 9.695, 5.341], [1.276, 2.218, 10.592], [9.073, 8.654, 8.198], [1.536, 2.638, 13.254], [0.253, 6.815, 11.624], [7.653, 0.666, 11.218], [0.825, 5.633, 10.636], [5.794, 2.362, 11.728], [4.919, 9.966, 13.392], [6.406, 6.935, 10.675], [6.821, 4.08, 14.176], [3.024, 8.97, 11.936], [10.191, 4.959, 9.655], [6.342, 1.71, 7.588], [2.511, 9.424, 8.411], [1.383, 8.343, 5.902], [1.3, 7.245, 12.762], [2.467, 2.821, 7.349], [5.47, 8.047, 7.282], [5.261, 2.635, 6.772], [8.133, 4.058, 13.178], [9.355, 0.16, 6.538], [1.267, 4.969, 6.552], [10.402, 2.577, 6.463], [9.43, 6.233, 8.938], [3.481, 10.419, 5.753], [10.253, 1.352, 8.713], [1.748, 10.311, 9.521], [5.419, 6.533, 9.448], [2.72, 5.62, 6.232], [4.746, 3.24, 12.567], [9.154, 4.189, 10.667], [6.087, 1.785, 9.204], [5.568, 7.764, 11.771], [2.274, 2.387, 11.826], [7.583, 8.795, 5.953], [6.082, 9.27, 6.418], [6.212, 1.181, 10.694], [4.031, 10.228, 11.971], [9.1, 7.718, 9.485], [2.229, 6.995, 5.468], [10.178, 0.203, 11.164], [9.071, 9.065, 6.609], [2.196, 9.582, 5.183], [8.992, 2.178, 16.066], [1.453, 8.596, 7.508], [3.56, 4.339, 5.565], [7.626, 7.848, 10.132], [3.37, 10.364, 7.393], [10.237, 8.009, 10.624], [4.518, 7.212, 8.29], [3.714, 2.834, 6.252], [9.305, 1.536, 13.252], [9.425, 6.198, 12.349], [8.926, 0.348, 12.215], [8.432, 4.996, 11.883], [5.698, 1.173, 17.191], [0.582, 0.854, 9.996], [3.052, 0.982, 11.986], [3.457, 1.497, 5.322], [0.248, 9.864, 21.791], [3.753, 2.09, 21.999], [0.044, 8.496, 18.135], [1.417, 3.866, 17.666], [8.65, 0.604, 19.043], [7.252, 0.618, 23.379], [2.028, 3.663, 20.185], [7.247, 9.864, 21.792], [5.646, 5.785, 19.807], [3.365, 1.409, 15.94], [7.045, 3.108, 18.283], [5.499, 7.025, 23.81], [7.422, 4.747, 19.58], [3.751, 0.616, 23.378], [8.989, 2.428, 18.04], [7.191, 9.987, 19.743], [1.979, 7.494, 18.187], [2.0, 8.455, 22.275], [9.0, 3.208, 22.295], [8.998, 4.582, 23.764], [2.001, 1.768, 23.815], [8.817, 7.493, 18.46], [5.5, 8.455, 22.275], [0.2, 10.11, 19.39], [2.195, 1.919, 17.748], [5.524, 1.074, 15.282], [5.362, 7.294, 18.456], [3.828, 4.557, 19.682], [3.772, 9.914, 19.723], [7.249, 5.875, 23.389], [3.749, 5.875, 23.389], [5.452, 8.649, 20.183], [8.999, 7.024, 23.81], [5.498, 9.829, 23.742], [9.776, 9.861, 15.507], [1.998, 4.582, 23.764], [5.501, 3.207, 22.296], [0.989, 1.719, 15.468], [8.933, 6.084, 19.87], [1.526, 10.291, 17.348], [0.249, 5.874, 23.388], [5.492, 3.327, 20.182], [3.748, 4.615, 21.81], [0.251, 0.618, 23.378], [2.722, 1.0, 19.381], [1.915, 8.925, 20.023], [0.32, 1.615, 18.62], [0.249, 4.616, 21.808], [5.499, 4.583, 23.763], [7.25, 4.617, 21.809], [9.02, 8.829, 20.122], [0.25, 2.093, 21.999], [9.003, 9.827, 23.743], [1.998, 7.024, 23.808], [6.942, 10.217, 15.235], [3.75, 7.338, 21.993], [0.249, 7.338, 21.991], [9.0, 8.454, 22.275], [1.115, 6.283, 19.426], [8.975, 3.354, 20.213], [2.002, 3.207, 22.295], [9.001, 1.767, 23.817], [7.249, 7.338, 21.992], [7.252, 2.093, 22.0], [7.111, 5.13, 15.329], [3.996, 3.067, 18.215], [0.225, 4.572, 19.609], [5.503, 1.767, 23.817], [2.001, 9.83, 23.743], [9.438, 4.352, 18.025], [7.138, 8.618, 18.323], [3.745, 9.863, 21.79], [3.784, 7.475, 13.911], [0.971, 10.272, 15.641], [6.823, 7.723, 14.238], [1.419, 6.508, 16.518], [5.53, 2.206, 18.631], [8.647, 9.471, 13.077], [3.563, 6.146, 18.483], [1.896, 9.286, 14.395], [3.42, 3.554, 11.68], [2.726, 4.15, 15.327], [3.771, 8.663, 18.162], [8.438, 7.74, 16.052], [6.62, 2.611, 14.776], [4.225, 2.304, 13.838], [7.269, 6.15, 17.83], [5.334, 8.156, 13.451], [1.302, 4.82, 16.161], [0.006, 4.304, 15.079], [5.388, 7.261, 16.446], [9.92, 2.607, 14.647], [2.623, 2.514, 14.716], [6.952, 6.722, 15.972], [8.246, 9.156, 14.817], [5.53, 0.715, 19.666]]}, "structure_after_r2SCAN": {"cell_angstrom": [10.5, 10.5, 29.0], "elements": "Si O O O O Si O Si O O O O O O O O Si O O O O Si Si O Si Si Si Si O O O O O O O O O Si O O O Si Si O O O Si O Si Si Si Si O O Si O O O O O O O Si Si O O Si Si O Si O O O O O O O Hf O O O O O O Hf Hf Hf Hf Hf Hf Hf O O Hf Hf Hf Hf Hf Hf Hf Hf Hf Hf O O O O O Hf O O O Hf O O Hf O O O O O O O O O O O O O Hf O O Hf O O O O O Hf O O O O O O Ti O O Ge O O O O O O O O O O Ge Ge O O Ti Ge Ge Ge O", "tags": "000001100110010111111111100010001000000110111110011101001001010011111110221112121112121112222121111112212212211121221112221222122211222211122112111111111111111111111111", "positions_angstrom": [[9.438, 1.567, 7.319], [3.667, 6.087, 7.478], [10.252, 8.343, 5.698], [7.912, 2.169, 7.472], [0.241, 3.894, 8.6], [2.391, 8.317, 13.233], [5.47, 4.552, 13.165], [0.986, 3.529, 7.226], [6.335, 0.138, 7.233], [7.028, 5.601, 11.284], [5.085, 10.498, 10.756], [3.45, 8.221, 9.001], [4.907, 9.695, 5.341], [1.264, 2.238, 10.518], [9.073, 8.654, 8.198], [1.486, 2.724, 13.135], [0.227, 6.825, 11.61], [7.636, 0.708, 11.146], [0.816, 5.635, 10.638], [5.772, 2.395, 11.697], [4.846, 10.014, 13.335], [6.386, 6.948, 10.661], [6.751, 4.143, 14.112], [2.968, 9.015, 11.862], [10.188, 4.959, 9.652], [6.342, 1.71, 7.588], [2.511, 9.424, 8.411], [1.383, 8.343, 5.902], [1.25, 7.288, 12.748], [2.467, 2.821, 7.349], [5.47, 8.047, 7.282], [5.261, 2.635, 6.772], [8.101, 4.062, 13.15], [9.355, 0.16, 6.538], [1.267, 4.969, 6.552], [10.402, 2.577, 6.463], [9.43, 6.233, 8.938], [3.481, 10.419, 5.753], [10.253, 1.352, 8.713], [1.752, 10.312, 9.517], [5.422, 6.516, 9.428], [2.72, 5.62, 6.232], [4.711, 3.305, 12.484], [9.145, 4.188, 10.657], [6.052, 1.821, 9.183], [5.502, 7.769, 11.723], [2.261, 2.441, 11.738], [7.583, 8.795, 5.953], [6.082, 9.27, 6.418], [6.184, 1.213, 10.666], [3.979, 10.268, 11.91], [9.084, 7.717, 9.481], [2.229, 6.995, 5.468], [10.172, 0.199, 11.138], [9.071, 9.065, 6.609], [2.196, 9.582, 5.183], [8.852, 2.376, 15.898], [1.453, 8.596, 7.508], [3.56, 4.339, 5.565], [7.61, 7.857, 10.124], [3.37, 10.364, 7.393], [10.223, 8.018, 10.61], [4.518, 7.212, 8.29], [3.714, 2.834, 6.252], [9.28, 1.588, 13.158], [9.4, 6.204, 12.325], [8.897, 0.386, 12.15], [8.412, 5.007, 11.857], [5.529, 1.29, 17.074], [0.582, 0.85, 9.982], [3.02, 1.033, 11.934], [3.457, 1.497, 5.322], [0.01, 10.094, 21.581], [3.514, 2.32, 21.789], [-0.201, 8.719, 17.925], [1.258, 4.114, 17.488], [8.431, 0.784, 18.823], [7.013, 0.848, 23.17], [1.796, 3.893, 19.975], [7.009, 10.094, 21.582], [5.401, 5.99, 19.582], [3.209, 1.503, 15.815], [6.832, 3.289, 18.093], [5.261, 7.254, 23.6], [7.172, 4.939, 19.39], [3.512, 0.846, 23.168], [8.787, 2.627, 17.877], [6.961, 10.176, 19.522], [1.752, 7.76, 17.928], [1.761, 8.685, 22.065], [8.762, 3.438, 22.085], [8.76, 4.812, 23.554], [1.762, 1.998, 23.605], [8.623, 7.66, 18.3], [5.261, 8.684, 22.065], [-0.054, 10.296, 19.194], [1.995, 2.152, 17.564], [5.403, 1.145, 15.172], [5.124, 7.497, 18.242], [3.588, 4.771, 19.456], [3.555, 10.125, 19.513], [7.01, 6.104, 23.18], [3.51, 6.105, 23.179], [5.222, 8.858, 19.968], [8.76, 7.253, 23.6], [5.26, 10.059, 23.532], [9.688, 10.015, 15.383], [1.759, 4.812, 23.554], [5.262, 3.436, 22.086], [0.861, 1.923, 15.389], [8.695, 6.251, 19.717], [1.375, 10.419, 17.201], [0.011, 6.104, 23.178], [5.262, 3.55, 19.978], [3.509, 4.844, 21.6], [0.012, 0.848, 23.168], [2.612, 1.258, 19.156], [1.69, 9.164, 19.805], [0.127, 1.786, 18.42], [0.01, 4.846, 21.599], [5.261, 4.813, 23.554], [7.012, 4.846, 21.599], [8.788, 9.024, 19.925], [0.011, 2.323, 21.79], [8.764, 10.057, 23.533], [1.76, 7.254, 23.598], [6.852, 10.313, 15.157], [3.511, 7.568, 21.783], [0.01, 7.567, 21.782], [8.761, 8.683, 22.065], [0.806, 6.554, 19.128], [8.752, 3.548, 19.995], [1.763, 3.437, 22.085], [8.762, 1.996, 23.607], [7.011, 7.567, 21.782], [7.013, 2.322, 21.791], [7.047, 5.232, 15.221], [3.817, 3.292, 17.982], [-0.004, 4.825, 19.41], [5.264, 1.997, 23.607], [1.762, 10.059, 23.534], [9.256, 4.544, 17.81], [6.925, 8.777, 18.13], [3.506, 10.093, 21.58], [3.695, 7.546, 13.862], [0.878, 10.462, 15.49], [6.759, 7.796, 14.141], [1.301, 6.726, 16.256], [5.314, 2.398, 18.461], [8.572, 9.524, 13.004], [3.301, 6.393, 18.314], [1.821, 9.426, 14.274], [3.405, 3.601, 11.564], [2.637, 4.3, 15.189], [3.575, 8.883, 17.932], [8.331, 7.852, 15.965], [6.505, 2.688, 14.712], [4.148, 2.412, 13.758], [7.085, 6.3, 17.67], [5.248, 8.203, 13.394], [1.196, 5.025, 15.959], [-0.076, 4.479, 14.871], [5.241, 7.374, 16.243], [9.795, 2.784, 14.502], [2.533, 2.656, 14.608], [6.834, 6.829, 15.845], [8.165, 9.264, 14.742], [5.324, 0.929, 19.528]]}, "run_times": ["melt and quench of 2 cells with the learned potential PET-MAD, 64 runs (168 atoms): 2,478 to 6,967 s each on 4 vCPUs (AMD EPYC, Intel Xeon).", "r²SCAN relaxation, 127 runs (168 atoms): 91 to 1,007 s each on 16 vCPUs (AMD EPYC, Intel Xeon).", "HSE06 single point, 4 runs (168 atoms): 656 to 1,028 s each on 16 vCPUs (AMD EPYC, Intel Xeon)."]}